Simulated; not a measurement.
{"formula": "KSbBr4", "space_group": "C2/c", "property": "Mössbauer parameters", "of": {"nucleus": "121Sb"}, "method": {"name": "r²SCAN+rVV10", "program": "dft", "known_error": "In our tests its isomer shifts missed 16 measured ones by 0.5 mm/s on average, and its quadrupole couplings missed 83 measured ones of various elements, three of them Sb's, by 10% in the median."}, "notes": ["The parameters are for atoms at rest. Velocities are for the γ ray of 37.13 keV. The coupling is eQVzz, for the ground level's tabulated quadrupole moment Q of −543 mb (Stone, IAEA, INDC(NDS)-0833, 2021).", "The isomer shift is against InSb, from the density at the nucleus by a straight line that is fitted to the measured shifts of 16 sites. In our tests that line put InSb itself at +0.47 mm/s, and not at zero. How well it ranks similar crystals hasn't been tested.", "Spin–orbit coupling is left out, which can move the gradients at and beside Sb. In our tests it moved some heavy elements' by next to nothing, and Bi's in Bi₂Se₃ by over half.", "Where the asymmetry is near 1, the signs and Vzz's axis say little.", "The remaining notes are on the crystal's structure and ground state.", "The gap of a halide in r²SCAN+rVV10 is typically 25 to 35% too narrow, by our tests.", "With spin–orbit coupling a gap in r²SCAN+rVV10 is usually too narrow, so it needn't be nearer the real one than the gap without."], "structure": {"cell": {"a": 8.126, "b": 18.228, "c": 6.774, "beta": 116.51}, "sites": [["K", "4e", 0, 0.1863, 0.25], ["Sb", "4e", 0, 0.4314, 0.25], ["Br", "8f", 0.2249, 0.3297, 0.2143], ["Br", "8f", 0.2254, 0.4456, 0.706]], "relaxed_in": "r²SCAN+rVV10", "starting_structure": "a calculated one from the Alexandria database"}, "values": {"sites": {"Sb": {"isomer_shift_mm_per_s": -9.49, "quadrupole_coupling_mm_per_s": 0.81, "Vzz_1e21_V_per_m2": 1.84, "asymmetry": 0.99}}}, "ground_state": {"method": "r²SCAN+rVV10", "program": "dft", "energy_above_hull_meV_per_atom": 47, "magnetic_order": "none"}, "notes_on_the_results": {"notes": ["At Sb the asymmetry is so near 1 that the quadrupole coupling and Vzz have no sign.", "By Löwdin's projections, Sb's valence shell holds 1.96 s and 2.12 p electrons, of which the p orbital along the axis of Vzz holds 0.72 electrons, and the two across it 0.70 each on average. These counts move charge from anions to cations, so they compare only between sites with like neighbours, and to about 0.03 electron. In our tests an imbalance of under 0.2 electron followed the gradient poorly. In a few test crystals an s electron was worth about −19 mm/s of shift, and a p electron +1."]}, "run_times": {"this_property": ["r²SCAN+rVV10 single point with electric field gradients (12 atoms, 80 k-points): 12 s on 16 vCPUs (AMD EPYC).", "r²SCAN+rVV10 single point (12 atoms, 80 k-points): 15 s on 16 vCPUs (AMD EPYC).", "Together these used 7.2 vCPU-minutes."]}}